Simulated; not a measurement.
{"material": "amorphous SiO₂/largely crystalline HfO₂ with an oxide layer of 75% Ti and 25% Pm", "family": "dipole layers between amorphous silica and largely crystalline hafnia", "design": {"dopant": "Ti", "codopant": "Pm", "share": 25}, "added_cations_1e14_per_cm2": {"Pm": 1.81, "Ti": 5.44}, "method": "Learned potentials made this structure. NEP89 quenched the two films, and PET-MAD relaxed them, and then, with every mass set to 25 u, melted the middle of the stack at 5000 K, held it at 3200 K for 4.5 ps, cooled it to 1400 K in 9 ps and then to 100 K, and relaxed it. r²SCAN in our DFT code at 500 eV (PAW, Γ point, dipole correction) then relaxed it for up to 12 steps, towards 0.12 eV/Å. Atoms tagged 0 stayed where the potentials put them, and those tagged 2 moved as one body. The undoped stacks' and crystalline oxides' values were calculated beforehand in our DFT code, with the same PAW files. A threshold shift is the vacuum step of a blank, which is the same stack with a layer of HfO₂, less this stack's. The learned potential is poor for open 4f shells, so it melted La in place of Pm, and only the DFT relaxation tells the two apart. There Pm is trivalent, with its 4f electrons held in the core, so their levels are left out of the gap.", "check_against_measurements": "This method missed its check: for six elements, differences between mean shifts were 0.32 V off, where 0.25 was allowed and predicting no change gives 0.44. That supports a large change's direction, and not its size. The other quantities are unchecked. No measured shift was compared for Pm. Measured with Ti alone, in other stacks: about +0.25 V for 1 nm of its oxide (Maeng et al., Applied Physics Letters 96, 082905, 2010).", "limits": "There is no silicon channel, gate metal or fixed charge, and the layer was put at the interface by hand. The potentials have no explicit long-range electrostatics. PET-MAD's energies favour large dipoles more than r²SCAN's do, so it probably exaggerates differences between layers. The slab's free faces can set its gap. The melt's height is fixed by an assumed volume for each oxide, which the added thickness mostly repeats.", "note": "This is one small glass. Its step scatters from glass to glass by 0.6 to 1.2 V, depending on the layer, so only the mean of many is a prediction. A state's shares are as our DFT code divides it among the atoms, and another division would give other shares.", "caution": "Some of these results are doubtful; see the notes after them.", "zero_of_the_shifts": "The blank only adds HfO₂ to HfO₂, which should shift nothing, yet its vacuum step lies 0.26 ± 0.05 V from that of the stack with no layer, for an unknown cause. So the zero of these shifts is unsure by about that much, and those from the blank were mostly more negative than the measured ones. This layer's mean shift is negative from the blank and positive from the stack with no layer, so the calculation doesn't show which way it moves a threshold.", "threshold_shift_of_all_cells_V": {"mean": -0.133, "standard_error": 0.073, "cells": 127, "mean_from_the_stack_with_no_layer": 0.135}, "r2SCAN": {"vacuum_step_hafnia_less_silica_eV": -0.652, "slab_gap_eV": 2.646, "highest_filled_state_shares": {"O": 0.96, "Si": 0.0, "Hf": 0.04, "Ti": 0.0, "Pm": 0.0}, "lowest_empty_state_shares": {"O": 0.18, "Si": 0.01, "Hf": 0.01, "Ti": 0.8, "Pm": 0.0}, "threshold_shift_V": -0.699, "largest_force_left_eV_per_angstrom": 0.057, "dopants": {"Pm": {"effective_coordination_number": 6.71, "oxygen_bond_angstrom": 2.399, "share_of_its_oxygens_on_Si": 0.36, "share_of_its_oxygens_on_Hf": 0.71}, "Ti": {"effective_coordination_number": 4.13, "oxygen_bond_angstrom": 1.856, "share_of_its_oxygens_on_Si": 0.41, "share_of_its_oxygens_on_Hf": 0.55}}, "Si_O_Si_bridges": 40, "oxygens_on_one_Si": 16, "O_O_bonds": 0}, "structure_from_the_learned_potentials": {"cell_angstrom": [10.5, 10.5, 29.0], "elements": "O O O O Si O O Si O Si O Si O O O O O Si Si O O Si Si Si O Si O O O Si O O O Si Si O O O Si O Si O O Si O Si O O Si O O O O O Si O O O O O O Si O Si Si O O O Si O O Si O O Hf O O O O O Hf O Hf Hf O O O Hf Hf O Hf Hf O O Hf Hf O O O O O O O O O Hf O O Hf Hf O O O O O O O Hf O O O Hf Hf Hf O Hf Hf O O O Hf O O O Hf O O O Hf O Hf O Hf O Ti Ti O Ti O O O O Pm O O O Ti O O O O O Ti Pm O Ti O", "tags": "11101010110011101010101001111111010100000111000000000001100111001111000111221212221211212222211111112212122121221211212111211122221221122111212211111111111111111111111", "positions_angstrom": [[4.248, 4.992, 11.805], [7.997, 8.148, 9.908], [1.949, 2.772, 12.214], [5.884, 2.443, 5.583], [1.46, 4.062, 13.022], [0.564, 1.267, 5.498], [6.294, 2.271, 16.692], [8.22, 1.629, 8.383], [8.52, 5.743, 9.266], [4.736, 5.207, 10.236], [4.979, 0.571, 7.349], [3.121, 4.092, 7.766], [5.14, 8.117, 14.383], [0.709, 9.076, 10.246], [4.355, 5.998, 16.063], [8.508, 2.124, 5.344], [9.213, 9.217, 11.968], [9.2, 8.319, 5.96], [1.529, 8.124, 9.159], [8.0, 7.351, 5.354], [5.414, 0.62, 10.028], [5.835, 0.018, 8.602], [8.503, 7.861, 11.44], [1.862, 1.843, 8.861], [3.276, 1.653, 5.714], [4.471, 7.872, 9.067], [8.399, 2.376, 9.815], [3.551, 4.862, 9.169], [9.732, 6.768, 11.516], [1.407, 8.742, 14.576], [10.168, 4.382, 10.595], [1.106, 6.599, 9.645], [7.012, 6.582, 7.632], [0.385, 5.809, 10.889], [3.934, 6.487, 6.253], [3.065, 8.482, 9.576], [9.583, 1.3, 7.58], [5.411, 6.386, 5.559], [4.66, 1.943, 6.533], [0.157, 7.94, 5.311], [6.974, 6.236, 6.03], [0.517, 0.462, 12.291], [3.298, 2.08, 9.643], [1.596, 1.363, 11.539], [1.915, 0.639, 7.769], [9.534, 1.0, 5.977], [1.792, 3.168, 7.898], [2.84, 7.321, 5.394], [8.152, 7.243, 8.592], [7.395, 0.229, 8.195], [2.162, 9.77, 5.508], [4.149, 7.168, 7.695], [7.429, 4.682, 5.712], [3.195, 5.057, 6.478], [1.643, 8.293, 5.891], [3.008, 0.514, 11.513], [5.032, 6.803, 10.129], [9.048, 9.944, 5.709], [7.467, 2.858, 7.625], [7.308, 7.458, 12.397], [4.956, 2.259, 11.904], [5.172, 2.018, 15.548], [4.41, 3.12, 7.622], [1.981, 0.748, 6.123], [4.214, 1.378, 10.799], [0.87, 1.592, 10.078], [5.612, 8.942, 8.75], [1.496, 5.441, 12.09], [7.337, 3.072, 6.017], [9.196, 7.953, 7.563], [1.437, 8.235, 7.488], [0.303, 9.424, 11.815], [7.46, 8.429, 20.078], [0.826, 2.002, 15.71], [2.176, 0.481, 23.261], [0.424, 6.88, 23.685], [3.745, 2.247, 16.341], [2.18, 9.728, 21.677], [7.08, 6.091, 16.174], [5.677, 9.735, 21.673], [9.175, 0.482, 23.259], [5.677, 7.208, 21.874], [9.135, 7.396, 19.56], [5.676, 0.485, 23.257], [7.823, 5.75, 19.667], [7.471, 10.122, 18.067], [5.676, 1.958, 21.867], [7.34, 1.657, 18.212], [7.428, 8.322, 22.157], [7.427, 4.44, 23.63], [5.676, 5.734, 23.262], [0.428, 3.068, 22.159], [3.928, 4.439, 23.633], [8.835, 3.222, 17.816], [5.819, 3.91, 12.535], [8.858, 9.593, 16.5], [6.148, 4.384, 10.344], [3.75, 5.863, 19.641], [2.126, 8.121, 17.898], [8.303, 3.454, 15.028], [0.427, 4.438, 23.63], [9.177, 7.203, 21.864], [5.276, 0.533, 14.964], [7.43, 6.882, 23.684], [2.454, 0.534, 18.8], [7.427, 3.072, 22.156], [2.177, 7.2, 21.871], [0.346, 8.419, 20.063], [3.925, 8.32, 22.161], [9.178, 4.163, 19.561], [7.427, 9.69, 23.632], [0.425, 9.687, 23.627], [7.475, 2.94, 19.934], [2.177, 1.951, 21.869], [9.253, 8.02, 17.702], [3.958, 8.675, 19.952], [3.924, 6.88, 23.689], [5.782, 5.363, 19.622], [9.178, 1.954, 21.869], [4.71, 8.982, 17.182], [5.595, 4.452, 17.908], [2.127, 4.519, 19.431], [3.926, 3.071, 22.158], [3.764, 6.944, 17.838], [7.864, 4.158, 12.174], [2.119, 9.283, 19.511], [2.176, 5.731, 23.262], [5.676, 4.486, 21.675], [3.926, 1.631, 23.685], [3.928, 9.689, 23.634], [3.758, 1.898, 18.456], [7.426, 1.632, 23.682], [9.174, 9.731, 21.674], [0.108, 9.108, 15.48], [5.854, 9.218, 19.122], [9.178, 4.48, 21.673], [0.426, 1.629, 23.688], [8.906, 1.091, 16.641], [7.116, 7.235, 14.379], [2.752, 9.61, 14.902], [9.176, 5.734, 23.256], [10.399, 5.779, 19.087], [0.428, 8.317, 22.156], [2.179, 4.48, 21.678], [8.865, 4.576, 13.733], [1.882, 3.328, 16.128], [2.092, 3.081, 17.98], [8.338, 4.193, 10.24], [7.607, 8.958, 15.234], [8.976, 6.237, 14.343], [5.464, 0.863, 18.939], [10.44, 3.807, 13.448], [3.636, 6.38, 13.74], [1.832, 7.213, 14.962], [1.165, 8.61, 12.942], [5.957, 5.515, 13.903], [9.591, 2.777, 16.152], [0.254, 4.288, 16.295], [5.389, 3.261, 14.545], [2.376, 4.265, 14.357], [5.688, 7.158, 18.678], [2.278, 5.526, 17.624], [4.507, 9.451, 15.42], [0.399, 6.58, 16.698], [0.457, 3.37, 20.07], [5.841, 4.908, 16.066], [3.751, 3.22, 19.958]]}, "structure_after_r2SCAN": {"cell_angstrom": [10.5, 10.5, 29.0], "elements": "O O O O Si O O Si O Si O Si O O O O O Si Si O O Si Si Si O Si O O O Si O O O Si Si O O O Si O Si O O Si O Si O O Si O O O O O Si O O O O O O Si O Si Si O O O Si O O Si O O Hf O O O O O Hf O Hf Hf O O O Hf Hf O Hf Hf O O Hf Hf O O O O O O O O O Hf O O Hf Hf O O O O O O O Hf O O O Hf Hf Hf O Hf Hf O O O Hf O O O Hf O O O Hf O Hf O Hf O Ti Ti O Ti O O O O Pm O O O Ti O O O O O Ti Pm O Ti O", "tags": "11101010110011101010101001111111010100000111000000000001100111001111000111221212221211212222211111112212122121221211212111211122221221122111212211111111111111111111111", "positions_angstrom": [[4.145, 4.966, 11.744], [7.953, 8.157, 9.883], [1.904, 2.762, 12.178], [5.884, 2.443, 5.583], [1.355, 4.066, 12.915], [0.564, 1.267, 5.498], [6.041, 2.118, 16.452], [8.22, 1.629, 8.383], [8.522, 5.753, 9.246], [4.677, 5.221, 10.207], [4.979, 0.571, 7.349], [3.121, 4.092, 7.766], [4.839, 8.088, 14.145], [0.636, 9.124, 10.162], [4.07, 5.978, 15.845], [8.508, 2.124, 5.344], [9.129, 9.228, 11.91], [9.2, 8.319, 5.96], [1.494, 8.148, 9.143], [8.0, 7.351, 5.354], [5.396, 0.608, 10.025], [5.835, 0.018, 8.602], [8.434, 7.854, 11.417], [1.862, 1.843, 8.861], [3.276, 1.653, 5.714], [4.442, 7.885, 9.067], [8.385, 2.37, 9.818], [3.493, 4.889, 9.146], [9.656, 6.749, 11.497], [1.181, 8.665, 14.451], [10.148, 4.379, 10.52], [1.041, 6.632, 9.612], [7.012, 6.582, 7.632], [0.319, 5.826, 10.834], [3.934, 6.487, 6.253], [3.029, 8.484, 9.581], [9.583, 1.3, 7.58], [5.411, 6.386, 5.559], [4.66, 1.943, 6.533], [0.157, 7.94, 5.311], [6.974, 6.236, 6.03], [0.458, 0.452, 12.253], [3.294, 2.073, 9.635], [1.559, 1.344, 11.522], [1.915, 0.639, 7.769], [9.534, 1.0, 5.977], [1.792, 3.168, 7.898], [2.84, 7.321, 5.394], [8.152, 7.243, 8.592], [7.395, 0.229, 8.195], [2.162, 9.77, 5.508], [4.149, 7.168, 7.695], [7.429, 4.682, 5.712], [3.195, 5.057, 6.478], [1.643, 8.293, 5.891], [2.971, 0.5, 11.496], [4.986, 6.815, 10.134], [9.048, 9.944, 5.709], [7.467, 2.858, 7.625], [7.22, 7.425, 12.329], [4.933, 2.242, 11.886], [4.865, 2.001, 15.352], [4.41, 3.12, 7.622], [1.981, 0.748, 6.123], [4.191, 1.357, 10.795], [0.848, 1.59, 10.056], [5.587, 8.946, 8.742], [1.451, 5.459, 12.008], [7.337, 3.072, 6.017], [9.196, 7.953, 7.563], [1.437, 8.235, 7.488], [0.214, 9.435, 11.731], [7.07, 8.332, 19.796], [0.562, 2.076, 15.482], [1.773, 0.389, 22.982], [0.021, 6.788, 23.406], [3.465, 2.252, 16.17], [1.777, 9.636, 21.397], [6.787, 6.088, 16.048], [5.274, 9.643, 21.394], [8.772, 0.39, 22.98], [5.274, 7.116, 21.595], [8.746, 7.305, 19.278], [5.273, 0.393, 22.978], [7.422, 5.665, 19.414], [7.129, 10.01, 17.807], [5.273, 1.866, 21.588], [7.04, 1.544, 17.988], [7.024, 8.23, 21.878], [7.024, 4.348, 23.351], [5.273, 5.642, 22.982], [0.025, 2.976, 21.88], [3.525, 4.347, 23.354], [8.451, 3.186, 17.54], [5.742, 3.927, 12.47], [8.568, 9.534, 16.297], [6.074, 4.387, 10.28], [3.332, 5.774, 19.353], [1.696, 7.991, 17.663], [8.074, 3.357, 14.742], [0.024, 4.346, 23.351], [8.774, 7.111, 21.585], [4.906, 0.55, 14.676], [7.027, 6.79, 23.404], [2.095, 0.426, 18.532], [7.024, 2.98, 21.877], [1.774, 7.108, 21.591], [-0.06, 8.336, 19.791], [3.522, 8.228, 21.881], [8.781, 4.101, 19.283], [7.024, 9.598, 23.352], [0.022, 9.595, 23.348], [7.121, 2.832, 19.677], [1.774, 1.859, 21.59], [8.912, 7.909, 17.42], [3.553, 8.573, 19.665], [3.521, 6.788, 23.41], [5.382, 5.299, 19.38], [8.775, 1.862, 21.59], [4.364, 8.921, 16.938], [5.25, 4.35, 17.673], [1.717, 4.431, 19.172], [3.523, 2.979, 21.879], [3.362, 6.876, 17.582], [7.786, 4.254, 12.092], [1.721, 9.195, 19.255], [1.773, 5.639, 22.983], [5.273, 4.394, 21.396], [3.523, 1.539, 23.406], [3.525, 9.597, 23.355], [3.401, 1.797, 18.223], [7.022, 1.54, 23.403], [8.771, 9.639, 21.394], [-0.182, 8.988, 15.272], [5.472, 9.139, 18.851], [8.774, 4.388, 21.393], [0.023, 1.537, 23.409], [8.709, 1.007, 16.53], [6.848, 7.234, 14.28], [2.45, 9.62, 14.798], [8.773, 5.642, 22.977], [10.029, 5.699, 18.781], [0.024, 8.225, 21.877], [1.776, 4.388, 21.398], [8.77, 4.626, 13.669], [1.559, 3.449, 16.004], [1.695, 2.956, 17.786], [8.312, 4.202, 10.211], [7.274, 9.008, 15.025], [8.777, 6.271, 14.366], [5.113, 0.772, 18.674], [10.313, 3.853, 13.253], [3.424, 6.322, 13.615], [1.633, 7.152, 14.846], [1.057, 8.548, 12.804], [5.728, 5.536, 13.778], [9.314, 2.701, 15.944], [-0.146, 4.314, 16.044], [5.142, 3.298, 14.427], [2.211, 4.318, 14.268], [5.282, 7.071, 18.419], [1.925, 5.359, 17.277], [4.22, 9.438, 15.187], [0.062, 6.567, 16.461], [0.05, 3.291, 19.797], [5.546, 4.893, 15.893], [3.369, 3.135, 19.704]]}, "notes_on_the_results": {"known_limit": "Where our DFT code holds a lanthanide's 4f shell in the core, it uses pslibrary's PAW files with an added f projector. That projector was set by agreement with VASP, so a repeat in VASP isn't wholly independent. "}, "run_times": ["melt and quench of 2 cells with the learned potential PET-MAD, 64 runs (167 atoms): 2,032 to 8,424 s each on 4 vCPUs (AMD EPYC, Intel Xeon).", "r²SCAN relaxation in our DFT code, 128 runs (167 atoms): 123 to 1,285 s each on 16 vCPUs (AMD EPYC, Intel Xeon).", "HSE06 single point in our DFT code, 4 runs (167 atoms): 502 to 1,219 s each on 16 vCPUs (AMD EPYC, Intel Xeon)."]}